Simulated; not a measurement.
{"formula": "C12H14N4O4", "space_group": "P-1", "property": "band gap", "method": {"name": "HSE06, without phonons or spin–orbit coupling, but for the values that name the coupling", "program": "dft", "known_error": ""}, "notes": ["HSE06's band edges were sought on its k-mesh, at points where the ground state's bands lie at or near their edges, and where its own levels pointed to a narrower gap. So a place that symmetry doesn't fix is usually taken from those bands, and is only rough.", "Coordinates of k are in the reciprocal axes of the conventional cell."], "structure": {"cell": {"a": 6.798, "b": 7.722, "c": 11.6, "alpha": 89.13, "beta": 78.14, "gamma": 80.24}, "sites": [["C", "2i", 0.0081, 0.2207, 0.1231], ["C", "2i", 0.1112, 0.228, -0.006], ["C", "2i", 0.1618, 0.1404, 0.1978], ["C", "2i", 0.2325, 0.6437, 0.4966], ["C", "2i", 0.2737, 0.3442, 0.9832], ["C", "2i", 0.3001, 0.6857, 0.3785], ["C", "2i", 0.348, 0.2259, 0.1766], ["C", "2i", 0.3378, 0.6774, 0.5797], ["C", "2i", 0.4219, 0.2012, 0.5711], ["C", "2i", 0.4366, 0.2673, 0.052], ["C", "2i", 0.4691, 0.7651, 0.3453], ["C", "2i", 0.4826, 0.2467, 0.4506], ["H", "2i", -0.0001, 0.2768, 0.9403], ["H", "2i", 0.0587, 0.6452, 0.8444], ["H", "2i", 0.1157, 0.8553, 0.8643], ["H", "2i", 0.0852, 0.1432, 0.2904], ["H", "2i", 0.0977, 0.5841, 0.5219], ["H", "2i", 0.1817, 0.095, 0.9601], ["H", "2i", 0.2109, 0.0005, 0.1726], ["H", "2i", 0.2019, 0.4752, 0.0194], ["H", "2i", 0.2533, 0.161, 0.394], ["H", "2i", 0.2878, 0.6457, 0.6709], ["H", "2i", 0.3465, 0.3614, 0.8917], ["H", "2i", 0.4508, 0.6477, 0.9476], ["H", "2i", 0.4797, 0.1996, 0.7449], ["H", "2i", 0.5202, 0.1433, 0.008], ["O", "2i", 0.0502, 0.5634, 0.3201], ["O", "2i", 0.1406, 0.0911, 0.5419], ["O", "2i", 0.2056, 0.0813, 0.717], ["O", "2i", 0.256, 0.6839, 0.1874], ["N", "2i", 0.1952, 0.6427, 0.2897], ["N", "2i", 0.2462, 0.1202, 0.613], ["N", "2i", 0.3788, 0.2188, 0.3678], ["N", "2i", 0.4473, 0.263, 0.2539]], "relaxed_in": "r²SCAN+rVV10", "starting_structure": "a measured one from the Crystallography Open Database"}, "values": {"band_gap_eV": 2.52, "gap_type": "indirect", "valence_top_at": "zone-boundary point k = (0.5, 0.5, 0.5)", "conduction_bottom_at": "zone-boundary point k = (0, 0, 0.5)", "least_direct_gap_eV": 2.56, "least_direct_gap_at": "near k = (0, 0.4, −0.4)", "band_gap_with_spin_orbit_eV": 2.52}, "ground_state": {"method": "r²SCAN+rVV10", "program": "dft", "energy_above_hull_meV_per_atom": 398, "band_gap_eV": 1.79, "magnetic_order": "none"}, "notes_on_the_results": {"notes": ["Spin–orbit coupling doesn't change the gap in r²SCAN on this structure, and so is taken not to change HSE06's.", "The remaining notes are on the crystal's structure and ground state.", "Its volume ends 9% smaller than in the measured structure from which it began. The calculation leaves out thermal and zero-point expansion."]}, "run_times": {"this_property": ["HSE06 single point with band energies (68 atoms, 18 k-points, bands at 7 k-points): 81 s on 32 vCPUs (Intel Xeon).", "r²SCAN single point, 2 runs (68 atoms): 11 s (18 k-points) and 37 s (80 k-points) on 16 vCPUs (Intel Xeon).", "r²SCAN single point with band energies, 2 runs (68 atoms, 18 k-points): 36 s (bands at 66 k-points) and 38 s (bands at 95 k-points) on 16 vCPUs (Intel Xeon).", "r²SCAN+SOC single point with band energies (68 atoms, 18 k-points, with a search for the band edges over many further k-points): 62 s on 16 vCPUs (Intel Xeon).", "Together these used 92 vCPU-minutes.", "Of these, the runs added for a study of the band edges with spin–orbit coupling (methods run: r²SCAN, r²SCAN+SOC) used 49 vCPU-minutes.", "A calculation may also rest on runs that weren't added for it."]}}